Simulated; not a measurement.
{"formula": "Ti2Pd2Cu2InAl", "space_group": "P-4m2", "property": "relaxed structure and formation energy", "method": {"name": "r²SCAN", "program": "dft", "known_error": "On alloys and other crystals with few anions or none in our tests, it missed measured formation enthalpies by 0.05 eV per atom and volumes by 1.5% on average. Its competing phases and elements may have used any of our builds. Put on one zero, their energies agreed within 0.13 meV per atom in nine of ten, but about one magnetic run in fifty ended in another state."}, "notes": ["A learned potential took the relaxation's first steps, and DFT finished it. No distortion of lower symmetry was looked for, except any that an order of spins or orbitals brings, so the crystal may be unstable against one.", "The hull is built from a list of measured and predicted phases of these elements, in the same method. Most of those were relaxed by a learned potential and then loosely by DFT, which in a few left the potential's cell as it was.", "In our tests the cohesive energies of 22 transition metals missed by 0.4 eV per atom on average, and a compound carries its elements' errors in proportion.", "The states at the Fermi level are averaged over about 0.1 eV.", "A label such as Ti1 counts that element's sites, in the structure's order.", "Our list of phases has no other structure of this formula, so none was compared."], "values": {"formation_energy_eV_per_atom": -0.49, "energy_above_hull_meV_per_atom": 2, "cohesive_energy_eV_per_atom": 4.41, "band_gap_eV": 0.0, "states_at_fermi_level_per_eV_per_atom": 0.49, "unenhanced_sommerfeld_coefficient_mJ_per_K2_per_mol_of_atoms": 1.16, "density_g_per_cm3": 8.01, "volume_Å3_per_atom": 14.96, "magnetic_order": "none", "dimensions_of_bonding": 3, "is_polar": false, "nearest_neighbours_Å": {"Pd–Al": 2.62, "Ti–Pd": 2.62, "Ti–Cu": 2.63, "Cu–In": 2.75}, "neighbours": {"Ti1": "4 Cu at 2.75 Å, 4 Pd at 2.77 Å, 4 In at 3.08 Å and 2 Al at 3.16 Å", "Ti2": "4 Pd at 2.62 Å, 4 Cu at 2.63 Å, 4 Al at 3.08 Å and 2 In at 3.16 Å", "Pd": "4 Ti (2 at 2.62 and 2 at 2.77 Å), 2 Al at 2.62 Å, 2 In at 2.77 Å and 5 Cu (1 at 2.92 and 4 at 3.08 Å)", "Cu": "4 Ti (2 at 2.63 and 2 at 2.75 Å), 2 Al at 2.63 Å, 2 In at 2.75 Å and 5 Pd (1 at 2.92 and 4 at 3.08 Å)", "In": "4 Cu at 2.75 Å, 4 Pd at 2.77 Å and 6 Ti (4 at 3.08 and 2 at 3.16 Å)", "Al": "4 Pd at 2.62 Å, 4 Cu at 2.63 Å and 6 Ti (4 at 3.08 and 2 at 3.16 Å)"}, "lowest_mixture_of_other_formulas": [{"formula": "TiPdCuAl", "space_group": "F-43m", "share_of_atoms": 0.5, "formation_energy_eV_per_atom": -0.569, "structure_is_from": "OQMD"}, {"formula": "TiPdCu", "space_group": "Pnma", "share_of_atoms": 0.188, "formation_energy_eV_per_atom": -0.456, "structure_is_by_analogy": true}, {"formula": "Pd2In3", "space_group": "P-3m1", "share_of_atoms": 0.156, "formation_energy_eV_per_atom": -0.556, "structure_is_from": "the Materials Project"}, {"formula": "Ti2Cu2In", "space_group": "P4_2/mnm", "share_of_atoms": 0.156, "formation_energy_eV_per_atom": -0.223, "structure_is_by_analogy": true}], "energy_above_that_mixture_meV_per_atom": 2}, "structure": {"cell": {"a": 4.351, "c": 6.323}, "sites": [["Ti", "1a", 0, 0, 0], ["Ti", "1c", 0.5, 0.5, 0.5], ["Pd", "2g", 0, 0.5, 0.2703], ["Cu", "2g", 0, 0.5, 0.7329], ["In", "1b", 0.5, 0.5, 0], ["Al", "1d", 0, 0, 0.5]], "relaxed_in": "r²SCAN", "before_relaxation": {"source": "a calculated one from the Open Quantum Materials Database", "space_group": "P-4m2", "cell": {"a": 4.389, "c": 6.3}, "sites": [["Ti", "1a", 0, 0, 0], ["Ti", "1c", 0.5, 0.5, 0.5], ["Pd", "2g", 0, 0.5, 0.2704], ["Cu", "2g", 0, 0.5, 0.734], ["In", "1b", 0.5, 0.5, 0], ["Al", "1d", 0, 0, 0.5]]}}, "notes_on_the_results": {"notes": ["The formation energy is relative to ω-Ti (lower in r²SCAN than its usual form), fcc Pd (ferromagnetic in r²SCAN, unlike the real metal; the moments lower that metal by about 10 meV per Pd atom), fcc Cu, tetragonal In and fcc Al.", "No lower state came from starting with parallel or opposed spins."]}, "run_times": {"relaxation_and_ground_state": ["The learned potential PET-MAD, first guess at the structure, which DFT may not use (8 atoms): 15 s on 4 vCPUs (AMD EPYC).", "r²SCAN single point, 9 runs: from 7 s (8 atoms, 256 k-points, light settings) to 36 s (16 atoms, 128 k-points, spin-polarised, light settings) on 4 vCPUs, summing to 2.9 min.", "r²SCAN single point (16 atoms, 128 k-points, spin-polarised, light settings): 17 s on 16 vCPUs (AMD EPYC).", "r²SCAN relaxation (8 atoms, 288 k-points, 5 steps): 17 s on 4 vCPUs (AMD EPYC).", "r²SCAN relaxation (8 atoms, 720 k-points, 5 steps): 13 s on 16 vCPUs (AMD EPYC).", "r²SCAN single point with band energies (8 atoms, 392 k-points, bands at 186 k-points): 23 s on 4 vCPUs (AMD EPYC).", "Together these used 23 vCPU-minutes."]}}